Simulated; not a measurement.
{"formula": "RhI3", "space_group": "C2/m", "property": "effective masses", "method": {"name": "r²SCAN+rVV10 without spin–orbit coupling or phonons, as the bare bands' conductivity masses, averaged over each edge's carriers at 300 K", "program": "The DFT code and BoltzTraP2 26.3.1"}, "notes": ["The layers lie in the ab plane.", "A carrier's mass is the harmonic mean over directions.", "The distance to the next band is the least at one k-point, among the states within 0.1 eV of the edge.", "Spin–orbit coupling on its heavy atoms can change the masses markedly.", "Coordinates of k are in the reciprocal axes of the conventional cell.", "The remaining notes are on the crystal's structure and ground state.", "In our tests on compounds of Rh, Ir, Pd, Pt or Au with oxygen or a halogen, the gap in r²SCAN+rVV10 was typically 30 to 50% narrower than HSE06's, which may itself be too wide.", "With spin–orbit coupling a gap in r²SCAN+rVV10 is usually too narrow, so it needn't be nearer the real one than the gap without."], "caution": "Some of these results are doubtful; see the notes after them.", "structure": {"cell": {"a": 6.799, "b": 11.774, "c": 6.837, "beta": 107.87}, "sites": [["Rh", "4g", 0, 0.1666, 0], ["I", "4i", 0.2187, 0, 0.234], ["I", "8j", 0.2471, 0.3238, 0.2309]], "relaxed_in": "r²SCAN+rVV10", "starting_structure": "a calculated one from the Materials Project"}, "values": {"electron_mass_mₑ": 1.6, "electron_masses_by_direction_mₑ": {"at 12° from [101]": 0.85, "along b": 2.8, "at 12° from [10−1]": 2.8}, "electron_mass_within_layers_mₑ": 2.3, "electron_density_of_states_mass_mₑ": 3.4, "effective_density_of_conduction_states_at_300_K_per_cm3": 1.6e+20, "conduction_bottom_at": "near k = (0.17, 0.97, 0.37)", "distance_to_the_next_conduction_band_eV": 0.07, "hole_mass_mₑ": 3.3, "hole_masses_by_direction_mₑ": {"at 14° from [101]": 2.4, "at 14° from [10−1]": 4.1, "along b": 4.2}, "hole_mass_within_layers_mₑ": 4.0, "hole_density_of_states_mass_mₑ": 4.4, "effective_density_of_valence_states_at_300_K_per_cm3": 2.3e+20, "valence_top_at": "zone-boundary point k = (0, 1, 0)", "distance_to_the_next_valence_band_eV": 0.0}, "ground_state": {"method": "r²SCAN+rVV10", "program": "dft", "energy_above_hull_meV_per_atom": 0, "magnetic_order": "none"}, "notes_on_the_results": {"notes": ["HSE06 puts the valence top near k = (0.14, 1, −0.19), so the holes' masses may differ from these.", "With spin–orbit coupling the valence top is at Γ, so the holes' masses may differ from these."], "on_the_method": {"known_error": "We have no test on bands as narrow as its holes', whose masses depend strongly on the functional, and whose real carriers often hop as small polarons."}}, "run_times": {"this_property": ["r²SCAN+rVV10 single point with band energies, 5 runs (8 atoms, 32 k-points): from 7 s (bands at 251 k-points) to 25 s (bands at 320 k-points) on 16 vCPUs, summing to 69 s.", "r²SCAN+rVV10 single point with band energies (8 atoms, 32 k-points, bands at 1 k-point): 7 s on 4 vCPUs (Intel Xeon).", "BoltzTraP2, band interpolation and Boltzmann transport (8 atoms, 7 bands, 569 irreducible k-points): 6 s on 4 vCPUs (AMD EPYC).", "Together these used 19 vCPU-minutes."]}}